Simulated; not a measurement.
{"formula": "ZrTe", "space_group": "P-6m2", "property": "vacancy", "of": {"defect": "Zr vacancy", "charge": 0}, "method": {"name": "r²SCAN supercell, relaxed in a fixed cell", "program": "dft", "known_error": "In 25 pure metals the vacancy's energy was 0.3 eV from the measured one on average and up to 1.1 eV off; no alloy or metallic compound was checked, and of magnetic compounds only two oxides, whose O vacancies were 0.3 and 0.9 eV too high."}, "notes": ["It is in a supercell of 54 atoms that repeats every 11.4 Å.", "In the compound the chemical potential of Zr is at most its element's, and wherever it is lower, the vacancy costs less by as much.", "The values leave out spin–orbit coupling."], "caution": "The crystal's structure or ground state is in some doubt; see the notes after the results.", "structure": {"cell": {"a": 3.806, "c": 3.869}, "sites": [["Zr", "1a", 0, 0, 0], ["Te", "1d", "1/3", "2/3", 0.5]], "relaxed_in": "r²SCAN", "starting_structure": "a measured one from the Crystallography Open Database"}, "values": {"formation_energy_with_its_atom_put_in_its_element_eV": 1.95, "the_same_with_no_atom_moved_eV": 2.08, "element_as": "ω-Zr (space group P6/mmm, lower in r²SCAN than its usual form)", "change_of_net_moment_muB": 0.0}, "ground_state": {"method": "r²SCAN", "program": "dft", "energy_above_hull_meV_per_atom": 0, "magnetic_order": "none"}, "notes_on_the_results": {"notes": ["Relaxing moves the nearest atoms: 6 Te by 0.04 Å inwards on average.", "A learned potential (PET-OMat) gave DFT its first guess, and found no other low minimum by pushing the atoms around this vacancy.", "The remaining notes are on the crystal's structure and ground state.", "The ground state's bands, in r²SCAN, touch or overlap only slightly, and that functional can close a real gap."]}, "run_times": {"this_property": ["The learned potential PET-OMat, relaxations of a supercell with a vacancy (53 atoms, 1 defect position): 23 s on 16 vCPUs (AMD EPYC).", "r²SCAN relaxation in a fixed cell, 2 runs (3×3×3 k-mesh, 3 steps): 4.6 min (53 atoms) and 5.1 min (54 atoms) on 16 vCPUs (Intel Xeon).", "r²SCAN single point, 4 runs (53 atoms): from 1.7 min (3×3×3 k-mesh) to 3.5 min (5×5×5 k-mesh) on 16 vCPUs, summing to 11 min.", "r²SCAN single point, 2 runs (2 atoms): 2 s (9×9×9 k-mesh) and 4 s (15×15×15 k-mesh) on 4 vCPUs (AMD EPYC).", "Together these used 5.7 vCPU-hours.", "Its runs, timed or not, include those on the perfect crystal, but not any shared ones behind its element's energy."]}}